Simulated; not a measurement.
{"formula": "PuBr2Cl2", "space_group": "Cmmm", "property": "Bader charges", "method": {"name": "r²SCAN+rVV10, with Bader's analysis of the density", "program": "our DFT code", "known_error": "In our tests on over 100 crystals, our DFT code's and VASP's mean charges of an element differed by 0.01 e in the median, and by about 0.3 e at most, in perchlorates, where our DFT code's match a calculation with all the electrons."}, "notes": ["A Bader charge is not an oxidation state: in a salt it's usually smaller, and in an alloy it also counts how the atoms share the space.", "Our own script averages the atoms' charges, and gives any maximum of the density on a bond between two like atoms of a non-metal or metalloid to those atoms.", "The values leave out spin–orbit coupling.", "The remaining notes are on the crystal's structure and ground state.", "A partly filled 5f shell has several states in r²SCAN, and a calculation can end in one that is up to 0.1 eV per atom above the lowest, with another gap and another ranking of the magnetic orders.", "r²SCAN puts the filled 5f levels of plutonium too high and the empty ones too low, so the real gap may be much wider than r²SCAN's, as it was by 1.5 to 2 eV in our tests of three dioxides.", "With spin–orbit coupling a gap in r²SCAN+rVV10 is usually too narrow, so it needn't be nearer the real one than the gap without.", "r²SCAN+rVV10 can choose the wrong magnetic order, or give one to a crystal that really has none."], "caution": "The crystal's structure or ground state is in some doubt; see the notes after the results.", "values": {"mean_charges_e": {"Pu": 2.13, "Br": -0.52, "Cl": -0.54}, "mean_basin_volumes_Å3": {"Pu": 19.1, "Br": 35.9, "Cl": 33.0}}, "structure": {"cell": {"a": 8.383, "b": 8.68, "c": 4.31}, "sites": [["Pu", "2a", 0, 0, 0], ["Br", "4h", 0.2192, 0, 0.5], ["Cl", "4i", 0, 0.2877, 0]], "relaxed_in": "r²SCAN+rVV10", "starting_structure": "a calculated one from the Open Quantum Materials Database"}, "ground_state": {"method": "r²SCAN+rVV10", "program": "our DFT code", "energy_above_hull_meV_per_atom": 64, "magnetic_order": "ferromagnetic", "kind_of_order_is_decided_in_this_method": false}, "notes_on_the_results": {"notes": ["The remaining notes are on the crystal's structure and ground state.", "The crystal's relaxation began in space group Immm with 10 atoms in the primitive cell, and ended within 0.03 Å of the higher symmetry of space group Cmmm.", "The ground state's moments on plutonium are the spins alone, without the orbital moments that spin–orbit coupling brings. The real moments on plutonium, and their order, may be quite different, or they may vanish.", "The magnetic order is undecided, since the lowest states are too close to rank with confidence.", "The gap depends on the order: in r²SCAN+rVV10 and on the same k-points, another state, with opposed spins and no net moment, has a gap that is 0.09 eV wider."]}, "run_times": {"this_property": ["Our DFT code, r²SCAN+rVV10 single point with Bader charges (10 atoms, 216 k-points, spin-polarised): 29 s on 16 vCPUs (AMD EPYC)."]}}